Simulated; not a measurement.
{"formula": "LaAg3(CN)6·3H2O", "space_group": "P6_3/mcm", "property": "spin–orbit splittings at the band edges", "method": {"name": "r²SCAN with spin–orbit coupling", "program": "dft", "known_error": "In our tests on 11 semiconductors with no atom heavier than tellurium, r²SCAN's split-off energies were typically 5% under the measured ones (in Carrier and Wei, arXiv:cond-mat/0403409), while its gaps are usually too narrow, and its spin splittings have had only one test against measurement (Sakano et al., arXiv:1205.3005)."}, "notes": ["The bands, and so the gap, were made self-consistent with spin–orbit coupling, with no atom moved.", "The crystal has an inversion, which with time reversal keeps every level twofold, so no band's spins are split.", "The remaining notes are on the crystal's structure and ground state.", "r²SCAN+rVV10 puts Cu's and Ag's filled d levels too high, so such a compound's gap is typically 0.6 to 1.1 eV too narrow, and can close."], "caution": "The crystal's structure or ground state is in some doubt; see the notes after the results.", "values": {"r²SCAN_gap_without_the_coupling_eV": 2.48, "r²SCAN_gap_with_the_coupling_eV": 2.44, "valence_top_at": "Γ", "conduction_bottom_at": "Γ", "valence_spin_splitting_meV": 0, "valence_spin_splitting_coefficient_α_eV_Å": 0, "conduction_spin_splitting_meV": 0, "conduction_spin_splitting_coefficient_α_eV_Å": 0}, "structure": {"cell": {"a": 6.389, "c": 19.421}, "sites": [["Ag", "6f", 0.5, 0, 0], ["La", "2a", 0, 0, 0.25], ["C", "12k", 0.3563, 0, 0.0939], ["O", "6g", 0.6112, 0, 0.25], ["N", "12k", 0.279, 0, 0.148], ["H", "12k", 0.4797, 0, 0.7098]], "relaxed_in": "r²SCAN+rVV10", "starting_structure": "a measured one from the Crystallography Open Database"}, "ground_state": {"method": "r²SCAN+rVV10", "program": "dft", "energy_above_hull_meV_per_atom": 321, "magnetic_order": "none"}, "notes_on_the_results": {"notes": ["Without the coupling, neither edge is a threefold level that lies clear of the other bands, so no split-off energy is given.", "The remaining notes are on the crystal's structure and ground state.", "Its volume ends 7% smaller than in the measured structure from which it began."]}, "run_times": {"this_property": ["r²SCAN single point (50 atoms, 32 k-points): 22 s on 4 vCPUs (AMD EPYC).", "r²SCAN single point (50 atoms, 72 k-points): 14 s on 16 vCPUs (AMD EPYC).", "r²SCAN single point with band energies, 2 runs (50 atoms, 32 k-points): 11 s (bands at 3 k-points) and 29 s (bands at 40 k-points) on 16 vCPUs (AMD EPYC).", "r²SCAN+SOC single point with band energies (50 atoms, 32 k-points, with a search for the band edges over many further k-points): 26 s on 16 vCPUs (AMD EPYC).", "Together these used 23 vCPU-minutes."]}}